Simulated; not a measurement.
{"material": "amorphous Ti₀.₆Ta₀.₄O₂.₂ on Si", "family": "amorphous insulators on silicon, germanium and other cubic channels", "design": {"channel": "Si", "host": "Ti", "guest": "Ta", "share": 0.4, "nitrogen": 0}, "what": "band alignment of amorphous Ti₀.₆Ta₀.₄O₂.₂ and Si(001), as the mean of 10 stacks", "method": "A stack is periodic, with two abrupt interfaces on Si(001), and has no native oxide, interlayer, hydrogen or fixed charge. The insulator has just enough extra anions to take the electrons of the faces' cut bonds. The insulator was melted and quenched between the faces by the learned potential PET-MAD, with every mass set to 25 u, under restraints that keep the channel whole, its back bonds free of anions, the anions apart and the film unpolarised. Then r²SCAN relaxed it for up to about eight steps at one k-point, with the channel's inner planes held, and lined up the two sides by the potentials at their atoms. The insulator's edges are medians over 6 cells of the glass alone, which PET-MAD quenched and r²SCAN relaxed. They are from PBE0 with 1/ε∞ of exact exchange, in one snapshot of PET-MAD's zero-point and 300 K vibrations. The channel's edges are HSE06's at r²SCAN's lattice, with the valence edge raised as spin–orbit coupling raises r²SCAN's. The code is our DFT code, but for the channel's lattice and spin–orbit shift and the glass's ε∞, which are VASP's. The optical permittivity is from r²SCAN in VASP.", "check_against_measurements": {"summary": "This method failed its check, against internal photoemission from one group on 12 channels and photoemission from seven groups on silicon. Between channels, a change in the insulator's conduction edge over the channel's valence edge was 0.68 eV off (root mean square), where 0.5 was allowed and predicting no change gives 0.70. A change of insulator was 0.69 eV off for electrons, against 0.64, and 0.87 for holes, against 0.92. Without silica, both were about twice as far off as predicting no change. Against internal photoemission, the conduction edges of insulators other than silica lay 0.5 eV too low on silicon, on average, and 0.5 eV too high on germanium. Barriers for holes were 0.7 eV too high on average, and Al₂O₃'s and HfO₂'s on silicon 0.9 to 2.3 eV too high. Nine of the alloy channels weren't compared, SiGe among them. The channel's gap, which the barrier for electrons subtracts, is unchecked, as are the density, the permittivity and the bonds.", "properties": {}}, "caveats": ["The potential feels no long-range field, and it sets where the ions near the interface end up, and so the interface's dipole. Melting eight pairs again in r²SCAN moved their mean barriers by up to 0.7 eV, and the standard errors leave that out.", "A stack has a gap if r²SCAN gives it over 0.3 eV at its one k-point. The others are averaged in, and the mean is unsound if they are the majority.", "By our own rule, a cell is partly crystallised if its cations' strongest Bragg peak is over half a perfect crystal's. Glassy ones have 0.15 to 0.4 of it, and some lie between.", "The hybrid's gaps of these glasses can miss those of real films by about 2 eV either way. Silica's is 9.9 eV against a measured 8.9 (Afanas'ev and Stesmans, 2000)."], "against_photoemission": "This very pair wasn't compared. In the check's TiO₂ on Si, the barrier for holes is 1.13 eV above one group's measured value. This design may miss by another amount.", "percent_of_stacks_with_a_gap": 40.0, "channel_gap_ev": 1.117, "values": {"electron_barrier_ev": null, "hole_barrier_ev": null, "insulator_gap_ev": 4.979, "density_g_cm3": 5.056, "optical_permittivity": 4.392}, "standard_errors_of_sampling": {"electron_barrier_ev": 0.063, "hole_barrier_ev": 0.073, "insulator_gap_ev": 0.073, "density_g_cm3": 0.051, "optical_permittivity": 0.044}, "standard_deviation_between_stacks_ev": 0.159, "with_the_glass_edges_from": {"r2scan": {"electron_barrier_ev": null, "hole_barrier_ev": null}, "hse06": {"electron_barrier_ev": null, "hole_barrier_ev": null}, "dielectric_dependent_pbe0_at_rest": {"electron_barrier_ev": null, "hole_barrier_ev": null}}, "partly_crystallised_but_counted_with_the_rest": {"stacks": "0 of 10", "cells_of_the_glass": "0 of 6"}, "definitions": "The barrier for holes is the channel's valence edge less the insulator's, and that for electrons is the insulator's conduction edge less the channel's. By our own rule, the glass's valence edge passes over one filled level for every 20 anions, which in oxides usually puts it 0.2 to 0.7 eV under the highest, and with nitrogen can put it further. Its conduction edge passes over up to as many empty levels that are spread over fewer than ten atoms.", "notes_on_the_results": {"why_null": "Most of this design's stacks have no gap, so charge can cross their interfaces and pin the line-up. The mean barriers are left null, as are those of each stack with no gap."}, "run_times": ["r²SCAN and HSE06 on the channel's crystal in our DFT code (8 atoms): 26 s on 16 vCPUs (Intel Xeon).", "melt, quench and vibrations of the glass with PET-MAD, 6 runs (96 atoms): 2,387 to 5,076 s each on 4 vCPUs (AMD EPYC).", "r²SCAN relaxation of the glass in our DFT code, 6 runs (96 atoms): 138 to 1,057 s each on 16 vCPUs (AMD EPYC, Intel Xeon).", "levels of the glass in our DFT code, once with HSE06 and twice with dielectric-dependent PBE0, 6 runs (96 atoms): 223 to 655 s each on 16 vCPUs (AMD EPYC, Intel Xeon).", "melt and quench of the insulator on the channel with PET-MAD, 10 runs (216 atoms): 521 to 1,185 s each on 16 vCPUs (AMD EPYC, Intel Xeon).", "r²SCAN relaxation of the stack in our DFT code, 10 runs (216 atoms): 152 to 399 s each on 16 vCPUs (AMD EPYC, Intel Xeon)."]}